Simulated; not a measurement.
{"formula": "MgAl2O4", "space_group": "Pnma", "property": "point defect", "of": {"defect": "Cr on Mg's site"}, "method": {"name": "r²SCAN supercell at one k-point, searched from several starting structures in PBEsol, corrected for its size, and set against HSE06's band edges", "program": "VASP 6.6.1, with our DFT code for the band edges and the permittivity, and pydefect 0.10.1 for the correction", "known_error": "Twenty-nine levels of Ti to Cu, nearly all in tetrahedral semiconductors, were 0.2 eV from measured ones on average, but both in gaps of over 3.5 eV were 0.8 too high; formation energies were 0.5 eV off for Schottky and Frenkel pairs, nearly all in halides, and a like calculation of neutral oxygen vacancies was 0.8 eV off."}, "notes": ["Charges from +4 to −2 were calculated, in a supercell of 112 atoms whose images lie 10.3 Å apart. There, at one mean-value k-point, away from Γ, VASP relaxed 49 defect structures with PBEsol, and then, with r²SCAN, the best at each charge that the defect held. A relaxation stops, often at its first step in the second functional, once it is predicted to gain under 4 meV more in the first or 8 meV in the second, and that gain is counted. One that runs out of steps may have up to 50 meV left. The size correction (after Kumagai and Oba) uses a static permittivity of 12 to 20 by axis.", "Only the nearest neighbours are listed, so longer bonds may be left out.", "The remaining notes are on the crystal's structure and ground state.", "The measured crystal that matches it was made under high pressure, and may be only metastable at normal pressure.", "A real form can lie above another if it is made at high pressure or temperature. DFT can also misrank two forms, as r²SCAN puts rutile above anatase, and hcp Co above bcc.", "The gap in r²SCAN is typically 20 to 30% too narrow, by our tests."], "caution": "Some of these results are doubtful; see the notes after them.", "values": {"stable_charges": null, "transition_levels": null, "formation_energy_with_fermi_level_at_valence_band_top_eV": null, "formation_energy_with_fermi_level_in_mid_gap_eV": null}, "structure": {"cell": {"a": 8.661, "b": 2.784, "c": 9.932}, "sites": [["Mg", "4c", 0.2451, 0.25, 0.1524], ["Al", "4c", 0.0585, 0.25, 0.3834], ["Al", "4c", 0.0868, 0.25, 0.8967], ["O", "4c", 0.0883, 0.25, 0.5706], ["O", "4c", 0.2992, 0.25, 0.8315], ["O", "4c", 0.3799, 0.25, 0.5292], ["O", "4c", 0.4638, 0.25, 0.2838]], "relaxed_in": "r²SCAN", "starting_structure": "a measured one from the Crystallography Open Database"}, "ground_state": {"method": "r²SCAN", "program": "our DFT code", "energy_above_hull_meV_per_atom": 90, "magnetic_order": "none"}, "notes_on_the_results": {"notes": ["The band edges are HSE06's, by our DFT code, 7.1 eV apart. Aligned by the mean electrostatic potential, HSE06's valence-band top lies 0.88 eV below r²SCAN's, and its conduction-band bottom 0.03 eV above r²SCAN's, whose gap is 6.23 eV with the supercell's settings. Unless it is said below, a deep level stays put while those edges move, so its depth changes by that edge's shift.", "The defect's levels aren't settled, since at a charge of 0 and −2 a run didn't finish or didn't settle.", "The study goes on without counting those runs of the defect, so none of the numbers below is settled. That leaves no calculated state at a charge of −2, though one there may be stable. It may lie far lower, so any formation energy below may be far too high, and any charge beyond those that were calculated is a guess. As the Fermi level rises through the gap, the defect's charge goes from +3 to +2, then +1, then 0, then −1. (+3/+2) lies 0.20 eV above the valence-band top and 6.93 eV below the conduction-band bottom. (+2/+1) lies 1.44 eV above the valence-band top and 5.69 eV below the conduction-band bottom. (+1/0) lies 3.79 eV above the valence-band top and 3.34 eV below the conduction-band bottom. (0/−1) lies 5.69 eV above the valence-band top and 1.45 eV below the conduction-band bottom.", "At a charge of +3, with one unpaired electron and 73% of the atoms' spin on one Cr, it has 8 O at 2.02 to 2.19 Å, where Mg had 8 O at 2.15 to 2.52 Å. At a charge of +2, with two unpaired electrons and 90% of the atoms' spin on one Cr, it has 7 O at 1.97 to 2.24 Å, where Mg had 8 O at 2.15 to 2.52 Å (of which 1 O is now 2.79 Å away). At a charge of +1, with three unpaired electrons and 96% of the atoms' spin on one Cr, it has 5 O at 1.92 to 2.17 Å, where Mg had 8 O at 2.15 to 2.52 Å (of which 3 O are now 2.37 to 2.82 Å away), and lies 0.3 Å off the site. At a charge of 0, with four unpaired electrons and 96% of the atoms' spin on one Cr, it has 8 O at 2.09 to 2.52 Å, where Mg had 8 O at 2.15 to 2.52 Å. At a charge of −1, with five unpaired electrons and 95% of the atoms' spin on one Cr, it has 8 O at 2.22 to 2.56 Å, where Mg had 8 O at 2.15 to 2.52 Å.", "Formation energy, not settled: 1.28 eV with the Fermi level in mid-gap (−3.93 eV at the valence-band top and 0.05 eV at the conduction-band bottom), under the conditions of growth that favour the defect most, with chemical potentials, counted from the elements at 0 K, of 0.00 eV for Cr and −1.77 eV for Mg, in equilibrium with elemental Cr, solid MgO from the Materials Project and solid MgCr₂O₄ from the Materials Project. Where the energy is below zero, the defect would form until it had moved the Fermi level. These energies put the crystal 49 meV per atom above its competing phases of other formulas, so it is taken as level with them, which narrows the chemical potentials' range or fixes them.", "At a charge of 0 the defect can capture a hole from the valence-band top, which frees 3.79 eV. Its luminescence isn't settled, since its levels aren't, so these numbers are only for information. The atoms then move, by 4.0 amu^½ Å in mass-weighted distance, and give 1.66 eV to phonons, so the emission peaks at 2.13 eV. Of that relaxation, 0.49 eV is the correction for the cell's size, mostly for the ions' polarisation beyond it. The motion and its forces are only those within the cell. By the forces that set off that motion, the phonons' mean energy is 61 meV, and so the Huang–Rhys factor is 27. That makes the band 0.75 eV wide at half its height in the cold, and 0.83 eV at 300 K. The two states' parabolas cross 0.68 eV up, which is the classical barrier to capture without light. Any error in HSE06's gap passes into these energies.", "At a charge of +2, 0 and −1 at least one starting structure didn't settle, or rearranged the whole cell, and is left out. Where Cr has a partly filled d or f shell, its levels are less sure, since r²SCAN misplaces such a shell. At a charge of +4 a state with two unpaired electrons lay lowest in PBEsol, but had some of its charge in a band. So the one that was kept, with no unpaired electrons, may be an excited state, and that charge more stable than it seems. That near the valence-band top, and at so high a charge, (+3/+2) may not lie in the gap at all, given the error of the correction for the cell's size.", "The remaining notes are on the crystal's structure and ground state.", "The crystal lies 90 meV per atom above another structure of this formula, a measured one (COD 9005807) in space group Fd-3m."]}, "run_times": {"this_property": ["Our DFT code, r²SCAN single point (28 atoms, 40 k-points): 9 s on 4 vCPUs (AMD EPYC).", "Our DFT code, HSE06 single point (28 atoms, 24 k-points): 32 s on 16 vCPUs (AMD EPYC).", "Our DFT code, r²SCAN single point with band energies (28 atoms, 108 k-points, bands at 4 k-points): 39 s on 4 vCPUs (Intel Xeon).", "Our DFT code, r²SCAN DFPT Γ-point phonons, permittivity and Born charges with their ground state (28 atoms, 40 k-points, further k-points of its own for the field's response): 45 s on 16 vCPUs (AMD EPYC).", "pydefect, finite-size charge corrections, 42 runs: 2 to 7 s each on 4 vCPUs, summing to 1.9 min.", "Its runs, timed or not, include those on the perfect crystal, and any on an element, but not those behind its hull of competing phases."]}}